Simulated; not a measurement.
{"formula": "Ca2PuO6", "space_group": "Pnnm", "property": "Bader charges", "method": {"name": "r²SCAN, with Bader's analysis of the density", "program": "our DFT code", "known_error": "In our tests on over 100 crystals, our DFT code's and VASP's mean charges of an element differed by 0.01 e in the median, and by about 0.3 e at most, in perchlorates, where our DFT code's match a calculation with all the electrons."}, "notes": ["Sites are numbered by element in the order of the structure's list, and are given only where an element's atoms differ by 0.05 e or more.", "A Bader charge is not an oxidation state: in a salt it's usually smaller, and in an alloy it also counts how the atoms share the space.", "Our own script averages the atoms' charges, and gives any maximum of the density on a bond between two like atoms of a non-metal or metalloid to those atoms.", "The values leave out spin–orbit coupling.", "The remaining notes are on the crystal's structure and ground state.", "A partly filled 5f shell has several states in r²SCAN, and a calculation can end in one that is up to 0.1 eV per atom above the lowest, with another gap and another ranking of the magnetic orders.", "r²SCAN puts the filled 5f levels of plutonium too high and the empty ones too low, so the real gap may be much wider than r²SCAN's, as it was by 1.5 to 2 eV in our tests of three dioxides.", "The ground state's band edges weren't searched for again with spin–orbit coupling, so its gap with that may be too wide. The ground state's two gaps alone don't show whether spin–orbit coupling has inverted the bands.", "With spin–orbit coupling a gap in r²SCAN is usually too narrow, unless the bands are inverted, so it needn't be nearer the real one than the gap without.", "r²SCAN can choose the wrong magnetic order, or give one to a crystal that really has none."], "caution": "The crystal's structure or ground state is in some doubt; see the notes after the results.", "values": {"mean_charges_e": {"Ca": 1.63, "Pu": 2.79, "O": -1.01}, "charges_of_unlike_sites_e": {"O1": -0.97, "O2": -1.03}, "mean_basin_volumes_Å3": {"Ca": 12.5, "Pu": 12.6, "O": 17.3}}, "structure": {"cell": {"a": 5.543, "b": 5.785, "c": 9.101}, "sites": [["Ca", "4e", 0, 0, 0.2036], ["Pu", "2c", 0, 0.5, 0], ["O", "4g", 0.1738, 0.2112, 0], ["O", "8h", 0.1969, 0.6496, 0.1522]], "relaxed_in": "r²SCAN", "starting_structure": "a calculated one from the Alexandria database"}, "ground_state": {"method": "r²SCAN", "program": "our DFT code", "energy_above_hull_meV_per_atom": 145, "magnetic_order": "antiferromagnetic", "kind_of_order_is_decided_in_this_method": false}, "notes_on_the_results": {"notes": ["The basins leave out 3% of the cell, where the density is under 0.001 electrons per bohr³.", "The remaining notes are on the crystal's structure and ground state.", "The ground state's moments on plutonium are the spins alone, without the orbital moments that spin–orbit coupling brings. The real moments on plutonium, and their order, may be quite different, or they may vanish.", "The magnetic order is undecided, since the lowest states are too close to rank with confidence.", "The gap depends on the order: in r²SCAN and on the same k-points, another state, with no net moment, has a gap that is 0.10 eV narrower."]}, "run_times": {"this_property": ["Our DFT code, r²SCAN single point with Bader charges (36 atoms, 64 k-points, spin-polarised): 36 s on 16 vCPUs (AMD EPYC)."]}}